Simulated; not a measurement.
{"formula": "Se", "space_group": "P3_121", "property": "point defect", "of": {"defect": "interstitial Se"}, "method": {"name": "HSE06 supercell at one k-point, with the atoms held where r²SCAN+rVV10 left them after a search in PBEsol, and corrected for its size", "program": "VASP 6.6.1, with our DFT code for the band gap and the permittivities, and pydefect 0.10.1 for the correction", "known_error": "This sort of defect wasn't checked systematically, but donors' levels deeper than 0.1 eV were 0.3 eV from measured ones on average, and anion vacancies' 0.5 eV."}, "notes": ["Charges from 0 to −2 were calculated, in a supercell of 54 atoms whose images lie 12.5 Å apart. There, at one mean-value k-point, away from Γ, VASP relaxed seven defect structures with PBEsol, and then, with r²SCAN+rVV10, the best at each charge that the defect held. A relaxation stops, often at its first step in the second functional, once it is predicted to gain under 4 meV more in the first or 8 meV in the second, and that gain is counted. One that runs out of steps may have up to 50 meV left. The size correction (after Kumagai and Oba) uses a static permittivity of 9.9 to 15.6 by axis.", "Only the nearest neighbours are listed, so longer bonds may be left out."], "caution": "Some of these results are doubtful; see the notes after them.", "structure": {"cell": {"a": 4.299, "c": 5.036}, "sites": [["Se", "3a", 0.2282, 0, "1/3"]], "relaxed_in": "r²SCAN+rVV10", "starting_structure": "a measured one from the Crystallography Open Database"}, "values": {"host_band_gap_eV": 1.57, "stable_charges": [0], "further_charges_may_be_stable": true, "transition_levels": []}, "ground_state": {"method": "r²SCAN+rVV10", "program": "our DFT code", "energy_above_hull_meV_per_atom": 0, "magnetic_order": "none"}, "notes_on_the_results": {"notes": ["VASP then ran HSE06 on two of the defect's structures and on the perfect cell, with the atoms held. Those are the states that were stable in r²SCAN or might become so, and the hybrid hasn't tested any other charge. The valence-band top is the perfect cell's highest level, moved by r²SCAN's step from its k-point to the true top, and the gap of 1.6 eV is HSE06's by our DFT code.", "The defect is neutral at every Fermi level, with no level found in the gap. No positive state was found to be stable in the gap. No negative state was found to be stable in the gap (though the crossing (0/−1) lies only 0.21 eV inside the conduction band).", "Counting from the valence-band top, the study from r²SCAN+rVV10's energies, in the same gap, has (0/−1) at 1.49 eV. Not all of that study's levels are settled.", "At a charge of 0, it has 2 Se at 2.30 to 2.40 Å, and one Se atom has moved 1.3 Å away from it.", "No run was made at a positive charge, since the search stops where PBEsol shows no level of the defect's own for more holes, so such a state isn't ruled out.", "The remaining notes are on the crystal's structure and ground state.", "At its size, the gap in r²SCAN+rVV10 is typically 20 to 40% too narrow, by our tests, and can be under half the real one."]}, "run_times": {"this_property": ["Our DFT code, r²SCAN single point, 2 runs (3 atoms): 6 s (135 k-points) and 7 s (486 k-points) on 4 vCPUs (AMD EPYC).", "Our DFT code, r²SCAN single point with band energies, 6 runs (3 atoms): from 5 s (135 k-points, bands at 32 k-points) to 8 s (135 k-points, bands at 106 k-points) on 4 vCPUs (AMD EPYC), summing to 39 s.", "Our DFT code, HSE06 single point with band energies (3 atoms, 243 k-points, bands at 5 k-points): 43 s on 16 vCPUs (AMD EPYC).", "Our DFT code, r²SCAN DFPT Γ-point phonons, permittivity and Born charges with their ground state (3 atoms, 288 k-points, 12×12×12 k-mesh for the density and further k-points of its own for the field's response): 79 s on 4 vCPUs (AMD EPYC).", "pydefect, finite-size charge corrections, 6 runs: 2 to 3 s each on 4 vCPUs (AMD EPYC), summing to 16 s.", "Its runs, timed or not, include those on the perfect crystal, and the semilocal search for the defect's structures."]}}